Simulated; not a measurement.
{"formula": "MgHgBr4", "space_group": "R-3m", "property": "relaxed structure and formation energy", "method": {"name": "r²SCAN+rVV10", "program": "dft", "known_error": "On layered crystals in our tests, it missed measured formation enthalpies by 0.08 eV per atom and volumes by 1.9% on average. Its competing phases and elements may have used any of our builds. Put on one zero, their energies agreed within 0.13 meV per atom in nine of ten, but about one magnetic run in fifty ended in another state."}, "notes": ["A learned potential took the relaxation's first steps, and DFT finished it. No distortion of lower symmetry was looked for, except any that an order of spins or orbitals brings, so the crystal may be unstable against one.", "The values with spin–orbit coupling rest on a further run, with no atom moved. All the others leave it out.", "The hull is built from a list of measured and predicted phases of these elements, in the same method. Most of those were relaxed by a learned potential and then loosely by DFT, which in a few left the potential's cell as it was.", "A label such as Br1 counts that element's sites, in the structure's order.", "Through its 6 Br, Mg shares edges with 6 Mg. Through its 6 Br, Hg shares edges with 6 Hg.", "The formation energy is relative to hcp Mg, solid Hg and solid Br₂.", "Our list of phases has no other structure of this formula, so none was compared.", "The gap of a halide in r²SCAN+rVV10 is typically 25 to 35% too narrow, by our tests.", "With spin–orbit coupling a gap in r²SCAN+rVV10 is usually too narrow, so it needn't be nearer the real one than the gap without."], "structure": {"cell": {"a": 3.924, "c": 37.882}, "sites": [["Mg", "3a", 0, 0, 0], ["Hg", "3b", 0, 0, 0.5], ["Br", "6c", 0, 0, 0.123], ["Br", "6c", 0, 0, 0.2947]], "relaxed_in": "r²SCAN+rVV10", "before_relaxation": {"source": "a calculated one, made by putting other elements into a structure from the Materials Project or the Crystallography Open Database and relaxing it with the learned potential PET-OMat", "space_group": "R-3m", "cell": {"a": 4.006, "c": 42.753}, "sites": [["Mg", "3a", 0, 0, 0], ["Hg", "3b", 0, 0, 0.5], ["Br", "6c", 0, 0, 0.1279], ["Br", "6c", 0, 0, 0.2991]]}}, "values": {"formation_energy_eV_per_atom": -1.108, "energy_above_hull_meV_per_atom": 18, "cohesive_energy_eV_per_atom": 2.52, "band_gap_eV": 2.58, "gap_is_direct": true, "least_direct_gap_eV": 2.58, "density_g_per_cm3": 5.37, "volume_Å3_per_atom": 28.06, "magnetic_order": "none", "formation_energy_with_spin_orbit_eV_per_atom": -1.102, "band_gap_with_spin_orbit_eV": 2.45, "least_direct_gap_with_spin_orbit_eV": 2.45, "dimensions_of_bonding": 2, "is_polar": false, "nearest_neighbours_Å": {"Mg–Br": 2.7, "Hg–Br": 2.81}, "neighbours": {"Mg": "6 Br at 2.70 Å [MgBr₆ octahedron, angles 87 to 93°]", "Hg": "6 Br at 2.81 Å [HgBr₆ octahedron]", "Br1": "3 Hg at 2.81 Å", "Br2": "3 Mg at 2.70 Å"}, "shortest_distances_of_other_pairs_Å": {"Mg–Mg": 3.92, "Hg–Hg": 3.92}, "lowest_mixture_of_other_formulas": [{"formula": "HgBr2", "space_group": "Cmc2_1", "share_of_atoms": 0.5, "formation_energy_eV_per_atom": -0.542, "structure_is_from": "the Materials Project"}, {"formula": "MgBr2", "space_group": "P-3m1", "share_of_atoms": 0.5, "formation_energy_eV_per_atom": -1.71, "structure_is_from": "the Materials Project"}], "energy_above_that_mixture_meV_per_atom": 18}, "notes_on_the_results": {"notes": ["The strongest bonds, judged by their lengths, form layers, and the shortest contact between those is Br–Br at 3.92 Å.", "No moments survive from a start with parallel spins.", "The band gap is direct, at Γ. The valence bands are as high at the zone-boundary point k = (0, 0, 1.5), to within 0.01 eV. Here k is in the reciprocal axes of the conventional cell."]}, "run_times": {"relaxation_and_ground_state": ["r²SCAN+rVV10 single point, 2 runs (6 atoms): 2 s (49 k-points) and 11 s (64 k-points, spin-polarised) on 4 vCPUs (Intel Xeon 6975P-C).", "r²SCAN+rVV10 relaxation, 2 runs (6 atoms): 6 s (256 k-points, 2 steps) and 12 s (64 k-points, 7 steps) on 4 vCPUs.", "r²SCAN+rVV10 single point with band energies, 2 runs (6 atoms, 64 k-points): 2 s (bands at 6 k-points) and 10 s (bands at 48 k-points) on 4 vCPUs (Intel Xeon).", "r²SCAN+rVV10+SOC single point with band energies, 2 runs (6 atoms, 49 k-points): 8 s (bands at 6 k-points) and 10 s (with a search for the band edges over many further k-points) on 4 vCPUs.", "Together these used 4.1 vCPU-minutes."]}}